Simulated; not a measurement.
{"formula": "HfTiO4", "space_group": "I4_1/a", "property": "point defect", "of": {"defect": "interstitial O"}, "method": {"name": "HSE06 supercell at one k-point, with the atoms held where r²SCAN left them after a search in PBEsol, and corrected for its size", "program": "VASP 6.6.1, with our DFT code for the band gap and the permittivities, and pydefect 0.10.1 for the correction"}, "notes": ["Charges from +2 to −2 were calculated, in a supercell of 96 atoms whose images lie 9.9 Å apart. There, at one mean-value k-point, away from Γ, VASP relaxed 16 defect structures with PBEsol, and then, with r²SCAN, the best at each charge that the defect held. A relaxation stops, often at its first step in the second functional, once it is predicted to gain under 4 meV more in the first or 8 meV in the second, and that gain is counted. One that runs out of steps may have up to 50 meV left. The size correction (after Kumagai and Oba) uses a static permittivity of 16 to 34 by axis.", "VASP then ran HSE06 on six of the defect's structures and on the perfect cell, with the atoms held. Those are the states that were stable in r²SCAN or might become so, and the hybrid hasn't tested any other charge. The valence-band top is the perfect cell's highest level, moved by r²SCAN's step from its k-point to the true top, and the gap of 5.0 eV is HSE06's by our DFT code. These values leave out spin–orbit coupling, which hardly changes the ground state's gap.", "Only its likeliest places were calculated, so a lower one may have been missed. Only the nearest neighbours are listed, so longer bonds may be left out.", "In such a compound of Ti, HSE06's gap may be too wide as well as too narrow, and the levels' depths err with it.", "The remaining notes are on the crystal's structure and ground state.", "In a wide-gap oxide of Ti, V, Nb, Ta, Mo or W, the gap in r²SCAN is typically 0 to 15% below the measured edge of absorption, by our tests."], "caution": "Some of these results are doubtful; see the notes after them.", "structure": {"origin_choice": 2, "cell": {"a": 4.944, "c": 10.421}, "sites": [["Hf", "4a", 0, 0.25, 0.125], ["Ti", "4b", 0, 0.25, 0.625], ["O", "16f", 0.1862, 0.0172, 0.2885]], "relaxed_in": "r²SCAN", "starting_structure": "a calculated one from the Alexandria database"}, "values": {"host_band_gap_eV": 4.97, "stable_charges": [2, 0, -2], "transition_levels": [{"charges": "+2/0", "above_valence_band_eV": 0.89, "below_conduction_band_eV": 4.08}, {"charges": "0/-2", "above_valence_band_eV": 2.47, "below_conduction_band_eV": 2.5}]}, "ground_state": {"method": "r²SCAN", "program": "our DFT code", "energy_above_hull_meV_per_atom": 19, "magnetic_order": "none"}, "notes_on_the_results": {"notes": ["As the Fermi level rises through the gap, the defect's charge goes from +2 to 0, then −2. (+2/0) lies 0.89 eV above the valence-band top and 4.08 eV below the conduction-band bottom. It takes more than one electron at once (negative U), and there the charge +1 lies 0.11 eV higher. (0/−2) lies 2.47 eV above the valence-band top and 2.50 eV below the conduction-band bottom. It takes more than one electron at once (negative U), and there the charge −1 lies 0.37 eV higher.", "Counting from the valence-band top, the study from r²SCAN's energies, in the same gap, has (+2/0) at 0.79 eV; (0/−2) at 2.32 eV.", "At a charge of −2, it has 2 Ti at 1.98 to 2.01 Å, 2 Hf at 2.21 to 2.49 Å and 3 O at 2.31 Å. At a charge of 0, it has 1 O at 1.47 Å. At a charge of +2, it has 2 O at 1.47 to 1.53 Å, and one O atom has moved 0.7 Å off its site.", "At a charge of +2, HSE06 leaves a force of 1.3 eV/Å, net of any in the perfect cell, on an atom, so that state might gain up to some tenths of an eV by relaxing."], "on_the_method": {"known_error": "This sort of defect wasn't checked systematically, but donors' levels deeper than 0.1 eV were 0.3 eV from measured ones on average, and anion vacancies' 0.5 eV."}}, "run_times": {"this_property": ["Our DFT code, r²SCAN single point (12 atoms, 75 k-points): 7 s on 4 vCPUs (Intel Xeon).", "Our DFT code, HSE06 single point with band energies (12 atoms, 4×4×4 k-mesh, bands at 3 k-points): 39 s on 16 vCPUs (AMD EPYC).", "Our DFT code, r²SCAN single point with band energies (12 atoms, 147 k-points, bands at 4 k-points): 9 s on 4 vCPUs (AMD EPYC).", "Our DFT code, r²SCAN DFPT Γ-point phonons, permittivity and Born charges with their ground state (12 atoms, 75 k-points, further k-points of its own for the field's response): 19 s on 16 vCPUs (AMD EPYC).", "pydefect, finite-size charge corrections, 27 runs: 2 to 7 s each on 4 vCPUs, summing to 97 s.", "Its runs, timed or not, include those on the perfect crystal, and the semilocal search for the defect's structures."]}}